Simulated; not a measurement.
{"material": "amorphous SiO₂/largely crystalline HfO₂ with an oxide layer of 75% Sc and 25% Bi", "family": "dipole layers between amorphous silica and largely crystalline hafnia", "design": {"dopant": "Bi", "codopant": "Sc", "share": 75}, "added_cations_1e14_per_cm2": {"Bi": 1.81, "Sc": 5.44}, "method": "Learned potentials made this structure. NEP89 quenched the two films, and PET-MAD relaxed them, and then, with every mass set to 25 u, melted the middle of the stack at 5000 K, held it at 3200 K for 4.5 ps, cooled it to 1400 K in 9 ps and then to 100 K, and relaxed it. r²SCAN at 500 eV (PAW, Γ point, dipole correction) then relaxed it for up to 12 steps, towards 0.12 eV/Å. Atoms tagged 0 stayed where the potentials put them, and those tagged 2 moved as one body. The undoped stacks' and crystalline oxides' values were calculated beforehand in the DFT code, with the same PAW files. A threshold shift is the vacuum step of a blank, which is the same stack with a layer of HfO₂, less this stack's.", "check_against_measurements": "This method missed its check: for six elements, differences between mean shifts were 0.32 V off, where 0.25 was allowed and predicting no change gives 0.44. That supports a large change's direction, and not its size. The other quantities are unchecked. No measured shift was compared for Bi. Measured with Sc alone, in other stacks: −0.05 V for a whole film of its oxide, with fixed charge taken out (Adachi et al., ECS Transactions 11(4), 157, 2007).", "limits": "There is no silicon channel, gate metal or fixed charge, and the layer was put at the interface by hand. The potentials have no explicit long-range electrostatics. PET-MAD's energies favour large dipoles more than r²SCAN's do, so it probably exaggerates differences between layers. The slab's free faces can set its gap. The melt's height is fixed by an assumed volume for each oxide, which the added thickness mostly repeats.", "note": "This is one small glass. Its step scatters from glass to glass by 0.6 to 1.2 V, depending on the layer, so only the mean of many is a prediction. A state's shares are as the DFT code divides it among the atoms, and another division would give other shares.", "zero_of_the_shifts": "The blank only adds HfO₂ to HfO₂, which should shift nothing, yet its vacuum step lies 0.26 ± 0.05 V from that of the stack with no layer, for an unknown cause. So the zero of these shifts is unsure by about that much, and those from the blank were mostly more negative than the measured ones.", "threshold_shift_of_all_cells_V": {"mean": -0.292, "standard_error": 0.066, "cells": 126, "mean_from_the_stack_with_no_layer": -0.022}, "r2SCAN": {"vacuum_step_hafnia_less_silica_eV": -1.773, "slab_gap_eV": 4.304, "highest_filled_state_shares": {"O": 0.93, "Si": 0.0, "Hf": 0.02, "Sc": 0.01, "Bi": 0.03}, "lowest_empty_state_shares": {"O": 0.41, "Si": 0.0, "Hf": 0.5, "Sc": 0.05, "Bi": 0.03}, "threshold_shift_V": -0.018, "largest_force_left_eV_per_angstrom": 0.257, "dopants": {"Bi": {"effective_coordination_number": 4.0, "oxygen_bond_angstrom": 2.239, "share_of_its_oxygens_on_Si": 0.33, "share_of_its_oxygens_on_Hf": 0.78}, "Sc": {"effective_coordination_number": 4.62, "oxygen_bond_angstrom": 2.061, "share_of_its_oxygens_on_Si": 0.38, "share_of_its_oxygens_on_Hf": 0.57}}, "Si_O_Si_bridges": 42, "oxygens_on_one_Si": 12, "O_O_bonds": 0}, "structure_from_the_learned_potentials": {"cell_angstrom": [10.5, 10.5, 29.0], "elements": "O O Si O Si O Si O O O O Si O Si O O Si O O O O O O Si O O O O Si O O O Si Si Si O O Si O O Si O Si O O Si Si O O Si O Si Si O Si Si O O O O O O O O O O O Si O O Si Si Hf O O Hf O Hf Hf O O O O O O Hf O Hf O O O O O Hf Hf O Hf Hf O O Hf Hf O O Hf Hf Hf O O Hf O Hf O O O O O O Hf Hf O O O Hf O Hf O O O O O O O O O O O O Hf O O O Hf Hf O O Sc O Bi Sc O O Sc O O Sc Sc O Bi O O O O Sc", "tags": "11100011000100101010111111001111011110100100110001010000101110011011010122222211221222221121222212211121121121211122221212121121112111112112112111111111111111111111", "positions_angstrom": [[6.856, 2.811, 10.264], [3.605, 6.732, 9.281], [10.146, 9.508, 13.083], [10.055, 2.446, 9.05], [4.059, 4.326, 6.1], [10.076, 6.903, 7.892], [4.057, 8.38, 13.196], [8.432, 0.977, 15.98], [9.13, 8.247, 6.013], [6.52, 6.773, 7.855], [8.006, 0.011, 5.945], [4.142, 7.996, 10.107], [5.602, 4.932, 6.034], [1.937, 6.441, 5.792], [0.685, 7.623, 9.839], [5.473, 0.71, 6.682], [8.579, 5.286, 11.573], [7.048, 4.171, 8.087], [9.289, 6.713, 11.671], [9.766, 10.467, 7.798], [9.14, 2.287, 11.736], [5.749, 8.049, 10.088], [3.58, 9.329, 9.347], [3.534, 0.458, 9.43], [5.026, 4.618, 9.7], [10.008, 9.0, 11.567], [3.003, 5.303, 5.254], [2.064, 6.485, 7.417], [8.389, 0.875, 11.664], [7.705, 8.977, 16.45], [2.514, 4.46, 10.052], [5.435, 8.311, 14.03], [3.913, 1.186, 6.526], [9.67, 7.801, 10.538], [6.581, 4.272, 9.645], [6.768, 0.86, 11.858], [10.042, 8.619, 14.391], [9.46, 9.825, 6.308], [7.262, 5.37, 10.617], [7.665, 1.368, 8.14], [1.809, 9.397, 6.049], [8.322, 7.948, 9.611], [6.841, 5.403, 7.031], [6.835, 9.361, 8.058], [8.813, 0.086, 13.062], [10.153, 3.01, 10.63], [6.793, 7.977, 8.914], [0.389, 10.054, 5.524], [3.007, 0.001, 5.817], [5.764, 1.839, 10.959], [3.948, 2.685, 5.808], [3.601, 5.097, 9.093], [1.074, 7.456, 8.252], [0.328, 6.162, 5.487], [9.141, 1.09, 8.814], [9.542, 6.713, 6.365], [2.588, 1.838, 13.2], [3.537, 4.511, 7.58], [5.033, 0.95, 9.814], [4.721, 2.627, 11.825], [9.639, 4.51, 10.604], [3.166, 1.264, 7.972], [1.465, 8.93, 7.612], [0.986, 2.867, 11.505], [3.859, 7.833, 11.671], [2.218, 7.992, 5.287], [8.826, 0.326, 10.218], [9.377, 2.305, 16.317], [8.254, 5.712, 6.252], [2.601, 0.714, 10.788], [6.946, 0.243, 7.188], [2.449, 0.431, 12.437], [9.806, 8.872, 23.309], [2.802, 2.374, 21.74], [8.051, 4.778, 23.736], [8.055, 0.964, 22.22], [9.801, 2.377, 21.737], [4.553, 0.964, 22.224], [7.156, 4.457, 14.68], [8.177, 1.273, 20.027], [2.803, 7.622, 21.724], [1.054, 10.016, 23.741], [0.937, 9.064, 19.96], [8.057, 10.021, 23.741], [9.805, 5.095, 21.921], [6.305, 8.873, 23.313], [6.303, 10.349, 21.931], [1.056, 6.21, 22.204], [6.291, 6.771, 17.954], [9.784, 1.668, 17.841], [4.551, 10.02, 23.746], [6.115, 4.459, 17.04], [9.809, 7.623, 21.721], [2.805, 3.628, 23.322], [6.304, 3.631, 23.317], [8.052, 2.335, 23.693], [2.894, 2.759, 19.523], [9.803, 3.629, 23.319], [9.806, 10.349, 21.925], [4.941, 9.289, 16.74], [4.391, 10.477, 18.27], [7.98, 5.156, 17.754], [4.556, 2.333, 23.697], [4.636, 6.388, 20.034], [6.305, 7.727, 19.692], [1.054, 0.963, 22.219], [9.82, 2.822, 19.624], [2.6, 9.392, 18.124], [1.054, 7.574, 23.679], [9.674, 7.955, 19.584], [1.055, 4.772, 23.737], [4.603, 5.336, 18.097], [5.489, 5.115, 13.95], [2.83, 1.363, 18.1], [6.304, 5.096, 21.916], [8.057, 7.58, 23.675], [6.3, 2.375, 21.736], [2.806, 5.093, 21.923], [2.704, 8.045, 19.7], [8.055, 6.213, 22.202], [2.856, 6.781, 18.187], [4.556, 4.777, 23.737], [8.021, 6.548, 20.126], [2.804, 8.871, 23.311], [0.86, 6.542, 16.446], [8.189, 10.392, 17.85], [1.05, 2.33, 23.694], [4.213, 6.366, 16.154], [8.458, 3.641, 16.264], [9.913, 4.338, 18.166], [6.306, 7.626, 21.723], [7.852, 9.063, 19.385], [4.786, 3.676, 19.391], [2.795, 4.25, 17.932], [1.153, 3.817, 19.816], [0.922, 1.343, 20.068], [4.558, 7.579, 23.675], [7.799, 3.734, 19.295], [6.369, 2.328, 19.617], [2.804, 10.347, 21.928], [0.95, 6.546, 19.953], [4.551, 1.218, 20.086], [4.555, 6.212, 22.202], [1.128, 5.38, 18.275], [7.888, 6.231, 15.745], [6.791, 2.52, 14.325], [6.03, 7.803, 15.985], [0.985, 10.433, 12.965], [6.891, 0.54, 14.537], [1.044, 0.088, 18.557], [2.988, 7.399, 13.958], [4.634, 9.001, 19.651], [9.389, 7.635, 16.081], [8.318, 4.731, 13.06], [9.984, 9.4, 17.871], [0.984, 2.89, 13.63], [2.965, 3.479, 11.693], [2.312, 4.373, 13.462], [2.554, 7.875, 16.215], [9.317, 6.816, 17.971], [6.31, 0.923, 18.082], [0.115, 2.427, 15.323], [3.584, 9.943, 13.035], [3.697, 5.53, 14.361]]}, "structure_after_r2SCAN": {"cell_angstrom": [10.5, 10.5, 29.0], "elements": "O O Si O Si O Si O O O O Si O Si O O Si O O O O O O Si O O O O Si O O O Si Si Si O O Si O O Si O Si O O Si Si O O Si O Si Si O Si Si O O O O O O O O O O O Si O O Si Si Hf O O Hf O Hf Hf O O O O O O Hf O Hf O O O O O Hf Hf O Hf Hf O O Hf Hf O O Hf Hf Hf O O Hf O Hf O O O O O O Hf Hf O O O Hf O Hf O O O O O O O O O O O O Hf O O O Hf Hf O O Sc O Bi Sc O O Sc O O Sc Sc O Bi O O O O Sc", "tags": "11100011000100101010111111001111011110100100110001010000101110011011010122222211221222221121222212211121121121211122221212121121112111112112112111111111111111111111", "positions_angstrom": [[6.891, 2.921, 10.296], [3.815, 6.791, 9.037], [10.155, 9.7, 12.917], [10.055, 2.446, 9.05], [4.059, 4.326, 6.1], [10.076, 6.903, 7.892], [3.727, 8.428, 12.898], [7.804, 1.377, 15.468], [9.13, 8.247, 6.013], [6.52, 6.773, 7.855], [8.006, 0.011, 5.945], [4.168, 8.068, 9.914], [5.602, 4.932, 6.034], [1.937, 6.441, 5.792], [0.694, 7.545, 9.839], [5.473, 0.71, 6.682], [8.348, 5.35, 11.563], [7.048, 4.171, 8.087], [9.201, 6.718, 11.715], [9.766, 10.467, 7.798], [9.306, 2.271, 11.825], [5.764, 8.117, 10.111], [3.678, 9.396, 9.136], [3.581, 0.496, 9.373], [4.98, 4.55, 9.671], [10.15, 8.972, 11.506], [3.003, 5.303, 5.254], [2.064, 6.485, 7.417], [8.361, 0.949, 11.685], [7.285, 9.368, 16.001], [2.535, 4.776, 10.144], [5.134, 8.306, 13.647], [3.913, 1.186, 6.526], [9.679, 7.758, 10.545], [6.548, 4.335, 9.607], [6.741, 1.039, 11.864], [10.237, 8.897, 14.301], [9.46, 9.825, 6.308], [7.185, 5.557, 10.433], [7.665, 1.368, 8.14], [1.809, 9.397, 6.049], [8.341, 7.966, 9.61], [6.841, 5.403, 7.031], [6.835, 9.361, 8.058], [8.728, 0.012, 12.948], [10.162, 3.069, 10.586], [6.793, 7.977, 8.914], [0.389, 10.054, 5.524], [3.007, 0.001, 5.817], [5.743, 1.943, 10.891], [3.948, 2.685, 5.808], [3.616, 5.17, 9.06], [1.074, 7.456, 8.252], [0.328, 6.162, 5.487], [9.141, 1.09, 8.814], [9.542, 6.713, 6.365], [2.589, 2.016, 13.098], [3.537, 4.511, 7.58], [5.082, 0.987, 9.766], [4.64, 2.661, 11.728], [9.451, 4.486, 10.7], [3.166, 1.264, 7.972], [1.465, 8.93, 7.612], [1.093, 2.968, 11.265], [3.579, 7.94, 11.384], [2.218, 7.992, 5.287], [8.788, 0.393, 10.238], [8.766, 2.682, 15.794], [8.254, 5.712, 6.252], [2.584, 0.71, 10.655], [6.946, 0.243, 7.188], [2.394, 0.648, 12.278], [9.318, 9.468, 22.77], [2.315, 2.971, 21.201], [7.564, 5.375, 23.197], [7.567, 1.56, 21.682], [9.313, 2.973, 21.198], [4.066, 1.56, 21.685], [6.231, 4.64, 14.416], [7.685, 1.849, 19.548], [2.315, 8.218, 21.185], [0.567, 10.612, 23.202], [0.559, 9.592, 19.418], [7.57, 10.617, 23.202], [9.317, 5.691, 21.382], [5.817, 9.469, 22.774], [5.815, 10.945, 21.392], [0.568, 6.806, 21.665], [5.869, 7.205, 17.516], [9.169, 2.122, 17.348], [4.063, 10.616, 23.207], [5.548, 4.974, 16.449], [9.322, 8.219, 21.182], [2.317, 4.224, 22.783], [5.816, 4.227, 22.778], [7.564, 2.931, 23.154], [2.425, 3.283, 18.962], [9.315, 4.225, 22.78], [9.318, 10.945, 21.386], [4.661, 10.147, 15.963], [3.944, 11.078, 17.643], [7.526, 5.629, 17.205], [4.068, 2.929, 23.158], [4.114, 7.025, 19.513], [5.917, 8.287, 19.178], [0.567, 1.56, 21.68], [9.319, 3.326, 19.083], [2.213, 9.918, 17.544], [0.566, 8.17, 23.14], [9.286, 8.472, 19.053], [0.567, 5.369, 23.198], [4.082, 5.918, 17.644], [4.497, 5.123, 13.503], [2.354, 1.916, 17.518], [5.817, 5.692, 21.377], [7.569, 8.176, 23.136], [5.812, 2.971, 21.198], [2.318, 5.689, 21.384], [2.352, 8.604, 19.141], [7.567, 6.809, 21.663], [2.295, 7.271, 17.722], [4.068, 5.373, 23.198], [7.593, 7.103, 19.6], [2.316, 9.467, 22.772], [0.523, 6.758, 15.846], [7.737, 10.902, 17.354], [0.562, 2.926, 23.155], [3.798, 6.973, 15.804], [7.873, 4.036, 15.775], [9.416, 4.801, 17.618], [5.818, 8.222, 21.184], [7.425, 9.598, 18.898], [4.299, 4.245, 18.892], [2.345, 4.764, 17.349], [0.688, 4.334, 19.253], [0.435, 1.878, 19.506], [4.07, 8.176, 23.136], [7.273, 4.284, 18.754], [5.875, 2.879, 19.098], [2.316, 10.944, 21.389], [0.404, 7.062, 19.446], [4.031, 1.776, 19.522], [4.067, 6.808, 21.663], [0.636, 5.862, 17.778], [7.296, 6.687, 15.284], [5.635, 2.785, 14.486], [5.628, 8.124, 15.568], [0.836, 10.845, 12.77], [5.946, 0.785, 14.357], [0.614, 0.585, 18.016], [2.508, 7.579, 13.601], [4.278, 9.569, 18.957], [8.834, 8.045, 15.584], [7.671, 4.799, 12.92], [9.546, 9.901, 17.402], [0.705, 2.763, 13.318], [3.008, 3.816, 11.829], [1.747, 4.458, 13.402], [1.869, 8.355, 15.599], [8.938, 7.273, 17.419], [5.881, 1.459, 17.617], [-0.416, 2.682, 14.929], [3.372, 10.03, 12.928], [2.902, 5.691, 14.365]]}, "run_times": ["melt and quench of 2 cells with the learned potential PET-MAD, 64 runs (164 atoms): 3,296 to 5,388 s each on 4 vCPUs (AMD EPYC).", "r²SCAN relaxation, 126 runs (164 atoms): 92 to 1,962 s each on 16 vCPUs (AMD EPYC, Intel Xeon).", "HSE06 single point, 4 runs (164 atoms): 405 to 858 s each on 16 vCPUs (AMD EPYC, Intel Xeon)."]}